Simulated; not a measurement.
{"formula": "C8H19ClGaN", "space_group": "P-1", "property": "Bader charges", "method": {"name": "r²SCAN+rVV10, with Bader's analysis of the density", "program": "our DFT code", "known_error": "In our tests on over 100 crystals, our DFT code's and VASP's mean charges of an element differed by 0.01 e in the median, and by about 0.3 e at most, in perchlorates, where our DFT code's match a calculation with all the electrons."}, "notes": ["Sites are numbered by element in the order of the structure's list, and are given only where an element's atoms differ by 0.05 e or more.", "A Bader charge is not an oxidation state: in a salt it's usually smaller, and in an alloy it also counts how the atoms share the space.", "Our own script averages the atoms' charges, and gives any maximum of the density on a bond between two like atoms of a non-metal or metalloid to those atoms.", "The remaining notes are on the crystal's structure and ground state.", "In a crystal of molecules, the gap in r²SCAN+rVV10 was typically 35 to 45% narrower than by G₀W₀ in our tests."], "values": {"mean_charges_e": {"N": -1.26, "H": 0.01, "Ga": 1.47, "C": 0.03, "Cl": -0.65}, "charges_of_unlike_sites_e": {"H1": 0.02, "H2": 0.0, "H3": 0.03, "H4": -0.01, "H5": 0.01, "H6": -0.01, "H7": 0.04, "H8": 0.01, "H9": 0.01, "H10": -0.01, "H11": -0.01, "H12": -0.01, "H13": 0.02, "H14": 0.01, "H15": 0.03, "H16": 0.03, "H17": 0.01, "H18": 0.02, "H19": 0.0, "C1": -0.03, "C2": -0.26, "C3": 0.32, "C4": -0.03, "C5": -0.03, "C6": -0.02, "C7": 0.32, "C8": -0.02}, "mean_basin_volumes_Å3": {"N": 10.4, "H": 6.8, "Ga": 11.3, "C": 9.0, "Cl": 30.9}}, "structure": {"cell": {"a": 7.412, "b": 8.759, "c": 8.881, "alpha": 85.07, "beta": 74.39, "gamma": 69.51}, "sites": [["N", "2i", 0.1579, 0.395, 0.3878], ["H", "2i", 0.0276, 0.6508, 0.7298], ["H", "2i", 0.0233, 0.8279, -0.0056], ["H", "2i", 0.1099, 0.0109, 0.6779], ["H", "2i", 0.1544, 0.6275, 0.0433], ["H", "2i", 0.1834, 0.7954, 0.1188], ["H", "2i", 0.1766, 0.4252, 0.8631], ["H", "2i", 0.1803, 0.0782, 0.3623], ["H", "2i", 0.1857, 0.0822, 0.1631], ["H", "2i", 0.1912, 0.3698, 0.146], ["H", "2i", 0.2564, -0.0141, 0.8119], ["H", "2i", 0.3063, 0.2227, 0.9078], ["H", "2i", 0.3389, 0.0468, 0.6181], ["H", "2i", 0.3756, 0.298, 0.7191], ["H", "2i", 0.3912, 0.0936, 0.2188], ["H", "2i", 0.3467, 0.6466, 0.751], ["H", "2i", 0.3792, 0.4162, 0.4813], ["H", "2i", 0.428, 0.2189, 0.4161], ["H", "2i", 0.4494, 0.5096, 0.202], ["H", "2i", 0.4851, 0.6937, 0.8618], ["Ga", "2i", 0.0114, 0.6375, 0.4015], ["C", "2i", 0.0754, 0.7517, 0.0896], ["C", "2i", 0.1012, 0.2387, 0.7698], ["C", "2i", 0.1323, 0.3171, 0.2563], ["C", "2i", 0.2067, 0.0611, 0.7153], ["C", "2i", 0.2289, 0.1327, 0.2504], ["C", "2i", 0.2474, 0.301, 0.8161], ["C", "2i", 0.3713, 0.3481, 0.3874], ["C", "2i", 0.4965, 0.6185, 0.7655], ["Cl", "2i", 0.22, 0.7462, 0.4509]], "relaxed_in": "r²SCAN+rVV10", "starting_structure": "a measured one from the Crystallography Open Database"}, "ground_state": {"method": "r²SCAN+rVV10", "program": "our DFT code", "energy_above_hull_meV_per_atom": 75, "magnetic_order": "none"}, "notes_on_the_results": {"notes": ["The basins leave out 2% of the cell, where the density is under 0.001 electrons per bohr³.", "The remaining notes are on the crystal's structure and ground state.", "Its volume ends 6% smaller than in the measured structure from which it began. The calculation leaves out thermal and zero-point expansion."]}, "run_times": {"this_property": ["Our DFT code, r²SCAN+rVV10 single point with Bader charges (60 atoms, 80 k-points): 41 s on 16 vCPUs (Intel Xeon)."]}}